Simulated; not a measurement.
{"formula": "LaNiSb", "space_group": "F-43m", "property": "effective masses", "method": {"name": "r²SCAN without spin–orbit coupling or phonons, as the bare bands' conductivity masses, averaged over each edge's carriers at 300 K", "program": "The DFT code and BoltzTraP2 26.3.1", "known_error": "We have no test on the edges of a gap that may lie between d levels, whose masses depend strongly on the functional."}, "notes": ["The distance to the next band is the least at one k-point, among the states within 0.1 eV of the edge.", "Spin–orbit coupling on its heavy atoms can change the masses markedly.", "Spin–orbit coupling splits a degenerate valence top, and in our tests on nine cubic crystals made the holes' density-of-states mass 1.8 times lighter.", "Coordinates of k are in the reciprocal axes of the conventional cell."], "caution": "The crystal's structure or ground state is in some doubt; see the notes after the results.", "values": {"electron_mass_mₑ": 0.69, "electron_density_of_states_mass_mₑ": 3.3, "effective_density_of_conduction_states_at_300_K_per_cm3": 1.5e+20, "conduction_bottom_at": "near k = (0.72, 0, 0)", "distance_to_the_next_conduction_band_eV": 1.98, "hole_mass_mₑ": 0.4, "hole_density_of_states_mass_mₑ": 1.1, "effective_density_of_valence_states_at_300_K_per_cm3": 2.8e+19, "valence_top_at": "Γ", "distance_to_the_next_valence_band_eV": 0.0}, "structure": {"cell": {"a": 6.603}, "sites": [["La", "4a", 0, 0, 0], ["Ni", "4c", 0.25, 0.25, 0.25], ["Sb", "4b", 0.5, 0.5, 0.5]], "relaxed_in": "r²SCAN", "starting_structure": "a calculated one from the Open Quantum Materials Database"}, "ground_state": {"method": "r²SCAN", "program": "dft", "energy_above_hull_meV_per_atom": 88, "magnetic_order": "none"}, "notes_on_the_results": {"notes": ["Three bands meet at the valence top, to within 5 meV.", "The remaining notes are on the crystal's structure and ground state.", "Another structure of this formula, one from the Materials Project in space group P6_3/mmc, lies 33 meV per atom below the crystal.", "Without spin–orbit coupling, a narrow gap in r²SCAN of a compound of Sb, Te, Hg or Tl can be too wide as well as too narrow."]}, "run_times": {"this_property": ["r²SCAN single point with band energies, 7 runs (3 atoms, 7×7×7 k-mesh): from 5 s (bands at 1 k-point) to 21 s (bands at 320 k-points) on 4 vCPUs, summing to 77 s.", "BoltzTraP2, band interpolation and Boltzmann transport (3 atoms, 4 bands, 557 irreducible k-points): 35 s on 4 vCPUs (AMD EPYC).", "Together these used 7.5 vCPU-minutes."]}}